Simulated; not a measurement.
{"material": "amorphous SiO₂/largely crystalline HfO₂ with an oxide layer of 75% Ta and 25% Mg", "family": "dipole layers between amorphous silica and largely crystalline hafnia", "design": {"dopant": "Mg", "codopant": "Ta", "share": 75}, "added_cations_1e14_per_cm2": {"Mg": 1.81, "Ta": 5.44}, "method": "Learned potentials made this structure. NEP89 quenched the two films, and PET-MAD relaxed them, and then, with every mass set to 25 u, melted the middle of the stack at 5000 K, held it at 3200 K for 4.5 ps, cooled it to 1400 K in 9 ps and then to 100 K, and relaxed it. r²SCAN at 500 eV (PAW, Γ point, dipole correction) then relaxed it for up to 12 steps, towards 0.12 eV/Å. Atoms tagged 0 stayed where the potentials put them, and those tagged 2 moved as one body. The undoped stacks' and crystalline oxides' values were calculated beforehand in the DFT code, with the same PAW files. A threshold shift is the vacuum step of a blank, which is the same stack with a layer of HfO₂, less this stack's.", "check_against_measurements": "This method missed its check: for six elements, differences between mean shifts were 0.32 V off, where 0.25 was allowed and predicting no change gives 0.44. That supports a large change's direction, and not its size. The other quantities are unchecked.", "limits": "There is no silicon channel, gate metal or fixed charge, and the layer was put at the interface by hand. The potentials have no explicit long-range electrostatics. PET-MAD's energies favour large dipoles more than r²SCAN's do, so it probably exaggerates differences between layers. The slab's free faces can set its gap. The melt's height is fixed by an assumed volume for each oxide, which the added thickness mostly repeats.", "note": "This is one small glass. Its step scatters from glass to glass by 0.6 to 1.2 V, depending on the layer, so only the mean of many is a prediction. A state's shares are as the DFT code divides it among the atoms, and another division would give other shares.", "zero_of_the_shifts": "The blank only adds HfO₂ to HfO₂, which should shift nothing, yet its vacuum step lies 0.26 ± 0.05 V from that of the stack with no layer, for an unknown cause. So the zero of these shifts is unsure by about that much, and those from the blank were mostly more negative than the measured ones. This layer's mean shift is negative from the blank and positive from the stack with no layer, so the calculation doesn't show which way it moves a threshold.", "threshold_shift_of_all_cells_V": {"mean": -0.148, "standard_error": 0.067, "cells": 127, "mean_from_the_stack_with_no_layer": 0.116}, "r2SCAN": {"vacuum_step_hafnia_less_silica_eV": -0.965, "slab_gap_eV": 3.577, "highest_filled_state_shares": {"O": 0.94, "Si": 0.05, "Hf": 0.0, "Mg": 0.01, "Ta": 0.0}, "lowest_empty_state_shares": {"O": 0.35, "Si": 0.0, "Hf": 0.08, "Mg": 0.0, "Ta": 0.56}, "threshold_shift_V": -0.675, "largest_force_left_eV_per_angstrom": 1.124, "dopants": {"Mg": {"effective_coordination_number": 3.75, "oxygen_bond_angstrom": 2.016, "share_of_its_oxygens_on_Si": 0.33, "share_of_its_oxygens_on_Hf": 0.33}, "Ta": {"effective_coordination_number": 4.84, "oxygen_bond_angstrom": 1.921, "share_of_its_oxygens_on_Si": 0.17, "share_of_its_oxygens_on_Hf": 0.54}}, "Si_O_Si_bridges": 44, "oxygens_on_one_Si": 8, "O_O_bonds": 0}, "HSE06_on_that_structure": {"vacuum_step_hafnia_less_silica_eV": -1.02, "slab_gap_eV": 4.774}, "structure_from_the_learned_potentials": {"cell_angstrom": [10.5, 10.5, 29.0], "elements": "O O Si O Si O Si O O O O Si O Si O O Si O O O O O O Si O O O O Si O O O Si Si Si O O Si O O Si O Si O O Si Si O O Si O Si Si O Si Si O O O O O O O O O O O Si O O Si Si O O Hf Hf O O O Hf Hf O O O O Hf Hf O Hf O Hf Hf O O O O O O O Hf Hf O O O O O O O O O Hf Hf O O O Hf Hf O O Hf O Hf O O O O Hf O Hf Hf O Hf Hf O O O O O Hf O Hf O O O O O Mg O O Mg O O Ta O O O Ta O O Ta O O Ta O O O Ta Ta O", "tags": "0000110011101101010100000011000010000101101100111010111101000110010010101112212211121221222121112122111121111221121212222122211122211222121212211111111111111111111111111", "positions_angstrom": [[2.664, 7.051, 7.307], [5.564, 3.476, 7.778], [6.219, 0.589, 6.808], [2.446, 10.055, 8.718], [4.515, 4.172, 11.535], [8.081, 10.024, 10.225], [6.163, 3.412, 6.278], [1.375, 8.033, 5.274], [7.761, 9.742, 12.808], [7.011, 6.935, 10.021], [1.179, 7.529, 13.715], [8.824, 4.387, 7.096], [5.048, 5.701, 11.329], [7.237, 3.24, 11.748], [7.292, 1.156, 7.92], [0.808, 5.82, 11.05], [5.41, 6.345, 5.784], [3.31, 7.555, 9.319], [6.736, 7.254, 5.475], [9.375, 7.907, 11.53], [0.376, 8.959, 7.525], [8.032, 5.595, 7.776], [9.531, 3.603, 8.336], [0.558, 3.048, 8.358], [3.46, 4.846, 8.356], [6.916, 9.828, 6.074], [7.506, 4.737, 11.142], [7.307, 2.092, 10.579], [0.179, 8.973, 5.927], [4.008, 6.889, 5.09], [3.392, 2.081, 8.378], [5.607, 4.732, 5.46], [1.352, 4.243, 11.195], [7.649, 8.38, 6.266], [3.836, 6.4, 8.234], [9.908, 4.815, 5.955], [5.872, 1.86, 5.811], [8.812, 9.505, 11.616], [5.21, 6.528, 7.383], [0.961, 8.35, 9.975], [9.887, 3.465, 13.474], [7.77, 8.082, 7.876], [6.643, 6.096, 11.364], [9.609, 6.691, 9.292], [9.162, 8.438, 5.628], [3.307, 0.58, 7.756], [8.075, 6.821, 8.804], [10.254, 10.211, 11.904], [0.435, 3.422, 12.222], [0.934, 4.253, 5.85], [2.892, 4.272, 11.82], [4.21, 3.451, 8.642], [8.063, 1.07, 9.496], [5.686, 3.364, 12.377], [1.938, 8.444, 8.637], [7.094, 10.454, 14.123], [0.987, 2.714, 5.228], [4.607, 3.348, 10.164], [1.383, 4.032, 7.379], [1.86, 5.415, 5.216], [4.829, 0.07, 7.504], [1.273, 3.358, 9.81], [9.629, 1.353, 9.532], [2.594, 0.757, 6.301], [7.766, 3.491, 6.296], [8.397, 3.126, 12.885], [0.278, 0.039, 5.421], [2.464, 6.873, 5.687], [5.537, 0.375, 13.736], [0.528, 1.597, 7.61], [10.453, 7.135, 10.576], [1.073, 1.298, 6.08], [7.486, 7.064, 20.004], [9.682, 2.238, 17.863], [8.541, 5.29, 19.79], [2.388, 8.725, 23.489], [0.917, 8.728, 22.096], [2.215, 3.495, 20.133], [8.888, 8.736, 21.888], [2.389, 1.723, 23.489], [8.708, 8.805, 19.766], [1.99, 8.681, 18.034], [7.942, 1.097, 14.8], [1.242, 10.476, 23.91], [5.169, 3.563, 16.566], [2.388, 5.221, 23.486], [10.305, 3.474, 22.373], [1.951, 1.94, 18.174], [7.642, 5.227, 23.473], [3.686, 6.974, 23.859], [5.051, 6.976, 22.383], [3.326, 1.737, 19.807], [3.685, 10.474, 23.864], [7.568, 3.484, 19.957], [4.232, 1.03, 18.081], [4.802, 0.03, 20.312], [8.888, 1.726, 21.891], [4.509, 5.409, 18.152], [0.92, 5.224, 22.09], [5.049, 10.475, 22.386], [3.276, 5.224, 19.786], [7.427, 10.416, 19.983], [4.757, 3.439, 20.048], [7.082, 5.279, 18.254], [3.634, 8.729, 21.903], [5.567, 5.389, 14.534], [7.139, 8.623, 18.028], [5.442, 6.912, 16.431], [2.317, 10.467, 19.658], [6.164, 8.726, 22.09], [5.052, 3.474, 22.383], [0.71, 3.507, 18.655], [10.049, 3.331, 20.263], [6.166, 1.724, 22.096], [8.428, 10.465, 17.192], [10.307, 6.976, 22.372], [3.292, 8.674, 19.836], [8.939, 6.979, 23.841], [6.496, 10.473, 23.908], [7.641, 8.727, 23.475], [8.892, 5.227, 21.888], [5.96, 7.02, 18.579], [1.241, 3.476, 23.91], [8.937, 10.478, 23.852], [3.638, 1.722, 21.902], [2.194, 6.959, 19.957], [0.731, 6.889, 18.45], [10.055, 7.062, 20.217], [7.643, 1.724, 23.479], [10.303, 10.478, 22.376], [3.686, 3.471, 23.859], [5.951, 10.402, 18.603], [8.624, 1.661, 19.661], [6.166, 5.227, 22.089], [6.497, 3.479, 23.904], [1.244, 6.973, 23.904], [4.742, 6.902, 20.258], [8.936, 3.477, 23.844], [9.596, 1.171, 16.045], [3.638, 5.221, 21.903], [6.057, 3.552, 18.494], [0.92, 1.726, 22.094], [6.498, 6.977, 23.903], [9.903, 10.495, 20.185], [6.871, 9.182, 15.176], [8.007, 7.042, 15.573], [0.644, 9.441, 13.585], [4.679, 8.089, 14.057], [10.162, 4.986, 14.078], [0.392, 0.053, 10.053], [6.855, 1.744, 18.323], [1.91, 5.144, 18.201], [8.627, 8.731, 16.432], [9.743, 9.482, 15.124], [6.92, 6.875, 12.764], [0.508, 6.789, 16.342], [2.359, 0.048, 17.533], [0.941, 0.367, 16.423], [4.679, 8.726, 18.426], [4.048, 9.82, 14.288], [2.516, 10.108, 13.379], [2.761, 5.307, 15.279], [4.5, 5.204, 16.099], [9.938, 5.205, 18.381], [9.68, 8.242, 17.978], [10.28, 2.473, 14.662], [6.375, 7.146, 14.607], [1.048, 6.09, 14.785], [3.572, 10.092, 16.053]]}, "structure_after_r2SCAN": {"cell_angstrom": [10.5, 10.5, 29.0], "elements": "O O Si O Si O Si O O O O Si O Si O O Si O O O O O O Si O O O O Si O O O Si Si Si O O Si O O Si O Si O O Si Si O O Si O Si Si O Si Si O O O O O O O O O O O Si O O Si Si O O Hf Hf O O O Hf Hf O O O O Hf Hf O Hf O Hf Hf O O O O O O O Hf Hf O O O O O O O O O Hf Hf O O O Hf Hf O O Hf O Hf O O O O Hf O Hf Hf O Hf Hf O O O O O Hf O Hf O O O O O Mg O O Mg O O Ta O O O Ta O O Ta O O Ta O O O Ta Ta O", "tags": "0000110011101101010100000011000010000101101100111010111101000110010010101112212211121221222121112122111121111221121212222122211122211222121212211111111111111111111111111", "positions_angstrom": [[2.664, 7.051, 7.307], [5.564, 3.476, 7.778], [6.219, 0.589, 6.808], [2.446, 10.055, 8.718], [4.374, 4.174, 11.495], [7.861, 9.963, 10.078], [6.163, 3.412, 6.278], [1.375, 8.033, 5.274], [7.055, 9.524, 12.453], [6.954, 6.96, 9.923], [0.76, 7.814, 13.539], [8.824, 4.387, 7.096], [4.884, 5.648, 10.994], [7.045, 3.174, 11.516], [7.292, 1.156, 7.92], [0.664, 5.845, 11.187], [5.41, 6.345, 5.784], [3.216, 7.538, 9.335], [6.736, 7.254, 5.475], [9.183, 7.961, 11.475], [0.376, 8.959, 7.525], [8.032, 5.595, 7.776], [9.531, 3.603, 8.336], [0.558, 3.048, 8.358], [3.46, 4.846, 8.356], [6.916, 9.828, 6.074], [7.33, 4.654, 10.875], [7.128, 2.01, 10.404], [0.179, 8.973, 5.927], [4.008, 6.889, 5.09], [3.392, 2.081, 8.378], [5.607, 4.732, 5.46], [1.235, 4.261, 11.239], [7.649, 8.38, 6.266], [3.836, 6.4, 8.234], [9.908, 4.815, 5.955], [5.872, 1.86, 5.811], [8.393, 9.46, 11.527], [5.21, 6.528, 7.383], [0.889, 8.408, 10.084], [9.556, 3.515, 13.287], [7.77, 8.082, 7.876], [6.473, 6.007, 11.114], [9.604, 6.689, 9.313], [9.162, 8.438, 5.628], [3.307, 0.58, 7.756], [8.087, 6.826, 8.779], [9.568, 10.37, 12.197], [0.36, 3.376, 12.288], [0.934, 4.253, 5.85], [2.773, 4.282, 11.834], [4.21, 3.451, 8.642], [8.052, 1.002, 9.449], [5.59, 3.39, 12.3], [1.816, 8.526, 8.697], [6.312, 10.349, 13.644], [0.987, 2.714, 5.228], [4.463, 3.254, 10.184], [1.383, 4.032, 7.379], [1.86, 5.415, 5.216], [4.829, 0.07, 7.504], [1.19, 3.38, 9.851], [9.633, 1.245, 9.685], [2.594, 0.757, 6.301], [7.766, 3.491, 6.296], [8.234, 2.979, 12.571], [0.278, 0.039, 5.421], [2.464, 6.873, 5.687], [4.799, 0.308, 13.137], [0.528, 1.597, 7.61], [10.368, 7.211, 10.623], [1.073, 1.298, 6.08], [6.502, 6.86, 19.384], [8.663, 2.14, 17.269], [7.568, 5.073, 19.158], [1.362, 8.498, 22.856], [-0.108, 8.501, 21.462], [1.228, 3.262, 19.47], [7.863, 8.509, 21.255], [1.364, 1.496, 22.855], [7.7, 8.63, 19.182], [1.054, 8.574, 17.28], [7.165, 1.025, 14.304], [0.217, 10.25, 23.276], [4.388, 3.387, 15.867], [1.363, 4.994, 22.853], [9.28, 3.248, 21.74], [0.867, 1.656, 17.482], [6.617, 5.0, 22.84], [2.661, 6.747, 23.225], [4.026, 6.749, 21.75], [2.284, 1.512, 19.177], [2.66, 10.248, 23.231], [6.588, 3.249, 19.289], [3.201, 0.787, 17.396], [3.767, -0.174, 19.673], [7.863, 1.499, 21.258], [3.578, 5.176, 17.512], [-0.105, 4.997, 21.457], [4.024, 10.248, 21.752], [2.315, 5.01, 19.141], [6.405, 10.234, 19.418], [3.757, 3.203, 19.383], [6.121, 5.091, 17.635], [2.609, 8.502, 21.27], [4.653, 5.387, 13.859], [6.169, 8.522, 17.485], [4.522, 6.778, 15.846], [1.308, 10.258, 19.01], [5.139, 8.5, 21.456], [4.027, 3.248, 21.749], [-0.276, 3.315, 18.006], [9.065, 3.138, 19.623], [5.141, 1.497, 21.463], [7.732, 10.376, 16.874], [9.282, 6.749, 21.738], [2.302, 8.511, 19.194], [7.914, 6.752, 23.208], [5.47, 10.247, 23.274], [6.616, 8.5, 22.841], [7.867, 5.001, 21.255], [5.003, 6.835, 17.982], [0.216, 3.249, 23.276], [7.912, 10.252, 23.218], [2.613, 1.496, 21.269], [1.23, 6.792, 19.299], [-0.259, 6.661, 17.878], [9.056, 6.799, 19.622], [6.618, 1.498, 22.846], [9.278, 10.252, 21.743], [2.661, 3.244, 23.225], [4.959, 10.213, 18.013], [7.646, 1.41, 18.983], [5.141, 5.0, 21.455], [5.472, 3.252, 23.271], [0.219, 6.746, 23.271], [3.756, 6.672, 19.617], [7.911, 3.25, 23.211], [8.771, 1.05, 15.533], [2.613, 4.995, 21.269], [5.106, 3.347, 17.868], [-0.105, 1.5, 21.46], [5.472, 6.751, 23.269], [8.917, 10.277, 19.584], [5.976, 9.16, 14.771], [7.079, 6.949, 15.209], [0.071, 9.649, 13.694], [4.025, 8.099, 13.237], [9.53, 5.137, 13.501], [0.497, 0.42, 10.937], [5.84, 1.508, 17.65], [0.948, 4.943, 17.603], [7.678, 8.647, 15.986], [8.802, 9.365, 14.724], [6.617, 6.719, 12.558], [-0.351, 6.666, 15.815], [1.486, -0.133, 16.795], [0.202, 0.217, 15.435], [3.692, 8.527, 17.788], [3.232, 9.787, 13.432], [1.809, 10.274, 12.346], [1.924, 5.166, 14.788], [3.687, 5.032, 15.477], [8.967, 5.012, 17.745], [8.716, 8.009, 17.464], [9.676, 2.693, 14.659], [5.542, 7.105, 14.106], [0.4, 6.199, 14.276], [2.642, 9.939, 15.175]]}, "run_times": ["melt and quench of 2 cells with the learned potential PET-MAD, 64 runs (169 atoms): 2,224 to 4,476 s each on 4 vCPUs (AMD EPYC, Intel Xeon).", "r²SCAN relaxation, 128 runs (169 atoms): 119 to 1,225 s each on 16 vCPUs (AMD EPYC, Intel Xeon).", "HSE06 single point, 4 runs (169 atoms): 440 to 830 s each on 16 vCPUs (AMD EPYC, Intel Xeon)."]}